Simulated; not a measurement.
{"formula": "SrAcNpN4", "space_group": "I4mm", "property": "refractive index and optical absorption", "method": {"name": "r²SCAN by independent particles, moved to HSE06's gap, without excitons, local fields, phonons or spin–orbit coupling", "program": "dft", "known_error": "In our test on PbTe, whose gap spin–orbit coupling nearly closes, this method falsely made it a solar cell of 28% efficiency."}, "notes": ["The onsets share the error of HSE06's gap. In our three tests on gaps that end in an empty f level, HSE06 without spin–orbit coupling lay 0 to 1.1 eV above the measured optical gap.", "Coordinates of k are in the reciprocal axes of the conventional cell.", "The remaining notes are on the crystal's structure and ground state.", "With spin–orbit coupling a gap in r²SCAN is usually too narrow, so it needn't be nearer the real one than the gap without."], "caution": "Some of these results are doubtful; see the notes after them.", "values": {"refractive_index_at_long_wavelengths": 2.96, "electronic_permittivity": 8.75, "refractive_index_at_589_nm": 3.59, "refractive_index_at_589_nm_by_polarisation": {"across c": 3.7, "along c": 3.35}, "birefringence_at_long_wavelengths": 0.045, "birefringence_at_589_nm": 0.355, "abbe_number": null, "onset_of_direct_absorption_at_1_per_μm_eV": 1.71, "onset_above_band_gap_eV": 0.12, "onset_of_direct_absorption_at_10_per_μm_eV": 2.26, "direct_absorption_at_589_nm_per_μm": 6.6, "efficiency_of_an_ideal_solar_cell_0.5_μm_thick_by_direct_absorption_percent": 26.8}, "structure": {"cell": {"a": 4.246, "c": 13.014}, "sites": [["Sr", "2a", 0, 0, 0], ["Ac", "2a", 0, 0, 0.2921], ["Np", "2a", 0, 0, 0.6424], ["N", "2a", 0, 0, 0.4876], ["N", "2a", 0, 0, 0.8011], ["N", "4b", 0, 0.5, 0.1488]], "relaxed_in": "r²SCAN", "starting_structure": "a calculated one from the Alexandria database"}, "ground_state": {"method": "r²SCAN", "program": "dft", "energy_above_hull_meV_per_atom": 78, "magnetic_order": "none"}, "notes_on_the_results": {"notes": ["Spin–orbit coupling takes much of HSE06's gap, so this spectrum, which lacks it, may be far from the real one.", "Every transition is moved up by 0.96 eV, which makes the least direct gap 1.59 eV, as in HSE06. That is also its band gap.", "The transition across r²SCAN's least direct gap, at the zone-boundary point k = (0, 0, 1), is forbidden or nearly so: its Kane energy 2|p|²/m is under 0.01 eV. No transition at that point up to 3.0 eV higher has a mean Kane energy of 1 eV.", "The polarisations' onsets lie close together: their spread, from where one reaches 1 per μm to where all do, is 0.02 eV.", "Up to 9 eV, the mean ε₂, smoothed by 0.1 eV, has peaks of 11 at 2.7 eV, 7.9 at 5.3 eV and 12 at 6.7 eV.", "Light of 589 nm lies above the direct gap, so the index there is the real part of a complex one, which we haven't tested and which can change fast with the wavelength. The mean index rises by 0.2646 from 656 to 486 nm, for an Abbe number of 9.8, which doesn't count, since the crystal absorbs at or near those wavelengths.", "Sunlight (AM1.5G) offers 25.7 mA/cm² above the band gap of 1.59 eV, of which a film 500 nm thick on a mirror, with no reflection at its front, absorbs 22.5. With only the radiative loss of a perfect absorber with that gap, a film's efficiency would be 26.8%. That is as uncertain as the absorption near the edge.", "The shift exceeds the gap that it corrects, so the strength of the absorption near the edge is uncertain. With an empty 5f shell, the real absorption can begin far under HSE06's gap. UO₃'s begins about 1 eV under it (Wei et al., Chem. Sci. 16, 6744, 2025), and uranyl salts absorb from 2.5 eV (Skrodzki et al., Sci. Rep. 8, 11629, 2018), though our HSE06 gives UO₂F₂ a gap of 5.0 eV. If p, d or f levels of Np form a band edge, spin–orbit coupling mixes them, which can brighten a weak or forbidden transition, though not one that parity forbids. r²SCAN misplaces the f levels of Np, so the transitions from or to them are unreliable.", "Spin–orbit coupling, which is left out, narrows the least direct gap by 0.50 eV, and may move the onsets by as much. The absorption at 589 nm could then be much stronger. A solar cell's efficiency could be far from this one.", "The remaining notes are on the crystal's structure and ground state.", "At its size, the gap in r²SCAN is typically 20 to 40% too narrow, by our tests, and can be under half the real one.", "Spin–orbit coupling takes the ground state's density of states at the Fermi level from 0.00 to 0.15 per eV per atom."]}, "run_times": {"this_property": ["HSE06 single point with band energies (7 atoms, 147 k-points, bands at 7 k-points): 30 min on 16 vCPUs (Intel Xeon).", "r²SCAN single point with independent-particle optics, 2 runs (7 atoms, 288 k-points): 13 s (1 k-point for the optics, 40 empty bands) and 3.5 min (54 empty bands, k·p interpolation between the k-points) on 4 vCPUs (AMD EPYC).", "Together these used 8.1 vCPU-hours."]}}